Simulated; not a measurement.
{"material": "α-In₂Se₃-type In₂Te₃ (fourfold side down) on α-In₂Se₃-type In₂Te₃ (fourfold side up), antiparallel", "series": ["One layer on α-In₂Se₃-type In₂Te₃ (fourfold side up), antiparallel, on a common lattice: the upper layer changes", "α-In₂Se₃-type In₂Te₃ (fourfold side down) on one layer, antiparallel, on a common lattice: the lower layer changes", "Bilayers of one compound, of α-In₂Se₃'s type, in which one layer is the mirror image of the other: the compound changes"], "method": "Plane-wave PAW DFT in VASP, with static nuclei and a dipole correction, for a free-standing stack. It's relaxed in r²SCAN+rVV10 at 380 eV and 9×9 k-points, and again in each of rev-vdW-DF2, optB86b-vdW and LDA, on that method's own lattice. The lattice is the lone layer's. HSE06-D3(BJ) gives single points on the r²SCAN+rVV10 structures, at 350 eV and 6×6 k-points. Levels are generalised Kohn–Sham ones, on the mesh and the lines of symmetry, or for HSE06 on its mesh and at the main method's edges and valleys. Spin–orbit coupling is left out unless it's named, and starts with spin were tried in r²SCAN+rVV10. Each layer's type of structure is assumed, and it may never have been made in that form. The whole upper layer is shifted along the cell's long diagonal, and at each shift only its mean place in the plane is held. Each stacking keeps its symmetry, which in the hollows is threefold. Barriers and stresses are read from a Fourier series through those energies and slopes. Real bilayers switch by moving their walls, so the barrier gives no coercive field. The FFT grids are set by hand, so that compared runs share them, and VASP warns wherever one is under its accurate size.", "definitions": "In the eclipsed stacking the facing anions lie over each other, and the hollow ones are a third and two thirds of the cell's long diagonal from it. A stacking's letters are its planes' sites from the bottom, with capitals for the anions and a space between layers. Two layers are parallel if the sites run the same way from the first plane of each to its second. The binding energy is against the layers alone on the same lattice, per area of one interface, and a spacing is between the facing planes of atoms. The potential's step is the electrostatic potential in the vacuum above less that below, and so is positive where the dipole points up. An electron's vacuum level is that much higher below than above. The polarisation is the dipole per area, which is ε₀ times the step. The moved electrons are those that cross the middle of a gap as the layers are put together.", "known_errors": ["Against measurements, r²SCAN+rVV10's mean absolute error, as a share of their mean, is 16% for the steps of BN's and four dichalcogenides' parallel stacks of 2 to 6 layers (chiefly Wang et al., arXiv:2108.07659, and Cao et al., arXiv:2407.20303; 14 values, mostly too low; 18% in changes between like cases, with 13 of 16 the right way; mark met); 2.8% for a BN bilayer's steps up to 1.7 GPa (arXiv:2609.30491; 5 values, mostly too high; 13% in changes between like cases, with 10 of 10 the right way; mark met); 6% for the splittings at K between the layers of WSe₂ (2 values; 36% in changes between like cases, with 1 of 1 the right way; mark met); 7% for bilayers' shear modes (10 values, mostly too low; 29% in changes between like cases, with 4 of 4 the right way; mark met); 6% for their breathing modes (7 values, mostly too low; 48% in changes between like cases, with 5 of 5 the right way; mark met); 51% for a shear wall's width in WS₂ (Weston et al., arXiv:1911.12664, who don't define it; 1 value, too high; mark missed); 0.3% for hexagonal layers' lattice constants, against their bulk crystals' (11 values, mostly too high; 2.2% in changes between like cases, with 53 of 53 the right way; mark met); 1.6% for the distances between layers' middles, against their bulk crystals' (13 values, mostly too high; 3.4% in changes between like cases, with 67 of 67 the right way; mark met). The marks are our own, and were set beforehand.", "Barriers and binding energies weren't checked against measurements. In an early sample of these bilayers, the bridge's energy differs from the RPA's by 6% (40 cases, and 30% at worst) in r²SCAN+rVV10, and by 77% (40 cases, mostly above, and 124% at worst) in HSE06-D3(BJ). Neither the RPA nor HSE06-D3(BJ) has its own spacings, on which that energy depends steeply.", "The LDA has no long-range dispersion. Its binding energies in an early sample of bilayers differ from r²SCAN+rVV10's by 34% (144 cases, mostly below, and 50% at worst).", "In an early sample, Quantum ESPRESSO differs from VASP by 7% (47 cases, mostly below, and at worst −9.9 against +1.9 mV) in the step, and 11% (56 cases, mostly below, and 18% at worst) in the bridge's energy. Each such percentage is the sum of the differences' sizes over the sum of the values'. A later case can differ by more than the sample's worst.", "A Janus layer's own step differs between the codes through Quantum ESPRESSO's potentials, which were made for PBE. In one MoSSe layer its step is 11% under VASP's with PseudoDojo's and 5% over with SG15's, while harder potentials move VASP's by under 2%.", "Band edges and gaps weren't checked against measurements. These methods' gaps, HSE06's included, are usually under a free layer's quasiparticle gap.", "Sliding needn't be the easiest way out of a hollow, since a layer of this type can also change into its β form. "], "doubts": ["Some of these results are doubtful; see the notes after them."], "layers_from_the_bottom": [{"layer": "α-In₂Se₃-type In₂Te₃ (fourfold side up)", "structure": "of α-In₂Se₃'s type", "r²SCAN+rVV10": {"own_lattice_constant_A": 4.324, "strain_percent": 0.0, "size_of_its_own_step_V": 1.005}}, {"layer": "α-In₂Se₃-type In₂Te₃ (fourfold side down)", "structure": "of α-In₂Se₃'s type", "r²SCAN+rVV10": {"own_lattice_constant_A": 4.324, "strain_percent": 0.0, "size_of_its_own_step_V": 1.005}}], "symmetry": "The two hollow stackings are each other's mirror images, with the same energy and opposite dipoles. So only the first is listed, and the bridge and the eclipsed stacking have no vertical dipole.", "lattice_constant_A": {"r²SCAN+rVV10": 4.324, "rev-vdW-DF2": 4.347, "optB86b-vdW": 4.336, "LDA": 4.264}, "binding_energy_in_the_lower_hollow_meV_per_A2": {"r²SCAN+rVV10": 14.81, "LDA": 11.12}, "stackings": {"first hollow": {"sites": "AcBbA BcCaB", "spacing_A": {"r²SCAN+rVV10": 3.38, "rev-vdW-DF2": 3.225, "optB86b-vdW": 3.216, "LDA": 3.074}, "potential's_step_mV": {"r²SCAN+rVV10": -30.6, "rev-vdW-DF2": -43.3, "optB86b-vdW": -43.2, "LDA": -51.9, "HSE06-D3(BJ)": -29.0}, "upward_force_left_on_the_upper_layer_eV_per_A_per_cell": {"HSE06-D3(BJ)": -0.132}, "electrons_moved_up_1e12_per_cm2": {"r²SCAN+rVV10": [1.01]}, "rise_of_the_mean_potential_at_the_atoms_between_the_layers_mV": {"r²SCAN+rVV10": -32.0, "rev-vdW-DF2": -44.5, "rev-vdW-DF2 with spin–orbit coupling": -42.7, "optB86b-vdW": -44.4, "LDA": -55.0, "HSE06": -29.7}, "shear_mode_of_rigid_layers_per_cm": {"r²SCAN+rVV10": 10.5, "optB86b-vdW": 11.3, "LDA": 12.4}, "breathing_mode_of_rigid_layers_per_cm": {"r²SCAN+rVV10": 17.6, "rev-vdW-DF2": 18.1, "optB86b-vdW": 18.4, "LDA": 20.0}, "gap_eV": {"r²SCAN+rVV10": 0.79, "LDA": 0.404, "HSE06": 1.048}, "valence_and_conduction_edges_against_the_vacuum_above_eV": {"r²SCAN+rVV10": [-5.792, -5.002], "LDA": [-5.616, -5.212], "HSE06": [-5.967, -4.919]}, "their_places": {"r²SCAN+rVV10": ["0.29 of the way from Γ to M, with 1% and 99% on the layers from the bottom", "Γ, with 50% and 50% on the layers from the bottom"], "rev-vdW-DF2 with spin–orbit coupling": ["Γ, with 1% and 99% on the layers from the bottom", "Γ, with 49% and 51% on the layers from the bottom"], "HSE06": ["0.29 of the way from Γ to M, with 2% and 98% on the layers from the bottom", "Γ, with 50% and 50% on the layers from the bottom"]}}, "bridge": {"sites": "midway between the hollows", "energy_over_the_first_hollow_meV_per_cell": {"r²SCAN+rVV10": 23.31, "LDA": 29.08, "HSE06-D3(BJ)": 40.42}, "spacing_A": {"r²SCAN+rVV10": 3.545, "LDA": 3.261}, "upward_force_left_on_the_upper_layer_eV_per_A_per_cell": {"HSE06-D3(BJ)": -0.126}}, "eclipsed": {"sites": "AcBbA AbBcA", "energy_over_the_first_hollow_meV_per_cell": {"r²SCAN+rVV10": 103.32, "LDA": 108.93, "HSE06-D3(BJ)": 183.51}, "spacing_A": {"r²SCAN+rVV10": 4.261, "rev-vdW-DF2": 4.153, "optB86b-vdW": 4.139, "LDA": 4.08}, "upward_force_left_on_the_upper_layer_eV_per_A_per_cell": {"HSE06-D3(BJ)": -0.091}}}, "sliding_between_the_hollows": {"change_in_the_step_from_the_first_to_the_second_mV": {"r²SCAN+rVV10": 61.1, "rev-vdW-DF2": 86.5, "optB86b-vdW": 86.5, "LDA": 103.7, "HSE06-D3(BJ)": 58.0}, "half_the_change_in_polarisation_pC_per_m": {"r²SCAN+rVV10": 0.271, "rev-vdW-DF2": 0.383, "optB86b-vdW": 0.383, "LDA": 0.459, "HSE06-D3(BJ)": 0.257}, "methods_agree_on_that_change's_sign": "yes", "barrier_from_the_lower_hollow_meV_per_cell": {"r²SCAN+rVV10": 23.31, "LDA": 29.08}, "barrier_from_the_lower_hollow_meV_per_A2": {"r²SCAN+rVV10": 1.439, "LDA": 1.847}, "largest_shear_stress_out_of_the_lower_hollow_MPa": {"r²SCAN+rVV10": 295.0, "LDA": 384.0}}, "lone_wall_between_opposite_domains": {"model": "These are worked out from each method's sliding curve and the layer's stiffness, by the continuum Frenkel–Kontorova model of two flat sheets that share the strain, and not from a cell with a wall in it. A shear wall runs along the slip, and a tensile one across it. The width is the slip over its steepest gradient.", "layer's_C11_and_C12_N_per_m": {"r²SCAN+rVV10": [62.7, 24.2], "rev-vdW-DF2": [52.7, 21.8], "optB86b-vdW": [53.6, 22.2], "LDA": [58.1, 25.3]}, "shear_wall's_energy_eV_per_nm": {"r²SCAN+rVV10": 0.651, "optB86b-vdW": 0.622, "LDA": 0.674}, "shear_wall's_width_nm": {"r²SCAN+rVV10": 3.61, "optB86b-vdW": 3.08, "LDA": 2.9}, "tensile_wall's_energy_eV_per_nm": {"r²SCAN+rVV10": 1.175, "optB86b-vdW": 1.148, "LDA": 1.268}, "tensile_wall's_width_nm": {"r²SCAN+rVV10": 6.51, "optB86b-vdW": 5.68, "LDA": 5.46}}, "r²SCAN+rVV10_along_the_long_diagonal": {"shift_from_the_eclipsed_stacking_A": [0.0, 2.497, 3.121, 3.745], "energy_meV_per_cell": [103.32, 0.0, 11.22, 23.31], "spacing_A": [4.261, 3.38, 3.442, 3.545], "potential's_step_mV": [0.0, -30.6, -23.0, 0.0]}, "r²SCAN+rVV10_structure_in_the_first_hollow": {"cell_A": [[3.7448, -2.1621, 0.0], [3.7448, 2.1621, 0.0], [0.0, 0.0, 32.0]], "fractional_positions": {"Te": "0.0000 0.0000 0.2174; 0.3333 0.3333 0.3195; 0.0000 0.0000 0.4472; 0.3333 0.3333 0.5528; 0.6667 0.6667 0.6805; 0.3333 0.3333 0.7826", "In": "0.6667 0.6667 0.2632; 0.3333 0.3333 0.4046; 0.6667 0.6667 0.5954; 0.0000 0.0000 0.7367"}}, "notes_on_the_results": {"doubts": ["A layer's own planes slip into another stacking at these shifts from the eclipsed one, with these energies a cell over the first hollow: in r²SCAN+rVV10 at 1.2 Å (+39 meV); in rev-vdW-DF2 at 1.3 Å (−7 meV); in optB86b-vdW at 1.3 Å (−18 meV); in LDA at 1.2 Å (−24 meV). Holding its mean place shears it, which can set that off. Those points are left out below, and where one lies between the hollows no barrier, stress or wall is given. In the hollows the layers may keep their form only by symmetry."]}, "run_times": ["r²SCAN+rVV10 relaxation in VASP, 3 runs (5 atoms): 178 to 259 s each on 8 vCPUs (AMD EPYC, Intel Xeon).", "r²SCAN+rVV10 relaxation in VASP, 12 runs (5 to 10 atoms): 289 to 2,050 s each on 16 vCPUs (AMD EPYC, Intel Xeon).", "r²SCAN+rVV10 single point and bands in VASP (10 atoms): 265 s on 32 vCPUs (Intel Xeon).", "r²SCAN+rVV10 single points in VASP (10 atoms): 712 s on 16 vCPUs (AMD EPYC).", "rev-vdW-DF2 relaxation in VASP, 6 runs (5 to 10 atoms): 77 to 295 s each on 8 vCPUs (AMD EPYC, Intel Xeon).", "rev-vdW-DF2 relaxation in VASP, 4 runs (10 atoms): 298 to 1,851 s each on 16 vCPUs (AMD EPYC, Intel Xeon).", "rev-vdW-DF2 single point and bands in VASP (10 atoms): 396 s on 16 vCPUs (AMD EPYC).", "rev-vdW-DF2 single point and bands with spin–orbit coupling in VASP (10 atoms): 799 s on 32 vCPUs (AMD EPYC).", "rev-vdW-DF2 single points in VASP (10 atoms): 579 s on 8 vCPUs (AMD EPYC).", "optB86b-vdW relaxation in VASP, 6 runs (5 to 10 atoms): 74 to 455 s each on 8 vCPUs (AMD EPYC).", "optB86b-vdW relaxation in VASP, 3 runs (10 atoms): 337 to 1,674 s each on 16 vCPUs (AMD EPYC, Intel Xeon).", "optB86b-vdW single point and bands in VASP (10 atoms): 168 s on 16 vCPUs (Intel Xeon).", "optB86b-vdW single points in VASP (10 atoms): 455 s on 8 vCPUs (Intel Xeon).", "LDA relaxation in VASP, 6 runs (5 to 10 atoms): 50 to 283 s each on 8 vCPUs (AMD EPYC).", "LDA relaxation in VASP, 4 runs (10 atoms): 221 to 2,068 s each on 16 vCPUs (AMD EPYC, Intel Xeon).", "LDA single point and bands in VASP (10 atoms): 161 s on 16 vCPUs (AMD EPYC).", "LDA single points in VASP (10 atoms): 634 s on 8 vCPUs (AMD EPYC).", "HSE06-D3(BJ) single point in VASP, 3 runs (10 atoms): 1,303 to 2,166 s each on 32 vCPUs (AMD EPYC).", "r²SCAN+rVV10 single points with spin in VASP (10 atoms): 690 s on 16 vCPUs (Intel Xeon).", "r²SCAN+rVV10 single points of the layers, together and alone, in VASP (10 atoms): 425 s on 16 vCPUs (AMD EPYC)."]}